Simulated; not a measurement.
{"property": "binding energies and charge levels of a defect pair", "host": "wurtzite GaN", "formula": "GaN", "space_group": "P6_3mc", "defect": "Al on a site of Ga next to In on a site of Ga", "symbol": "Al_Ga–In_Ga", "method": "The defects' values and the gaps are calculated by DFT, and not measured. The main ones are the hybrid HSE06's, with r²SCAN's beside them where those were obtained. The program is the DFT code, a plane-wave PAW code, at 420 eV, with one mean-value k-point in each supercell. In every functional the cell is held at r²SCAN's lattice, and the host's sites and the distances between them are r²SCAN's. At each charge r²SCAN relaxed many starts in the small cell (sites, bonds made or broken, spins and random moves), and the best of those in the main cell. HSE06 then relaxed the best few at the charges that might be stable, with further starts where a carrier might settle on one atom. Charged cells have Kumagai and Oba's correction (Phys. Rev. B 89, 195205), by our own code, with the static permittivity. Band edges are the perfect crystal's in the same functional, a hybrid's from a coarse mesh plus r²SCAN's change to a fine one, and they aren't shifted to the measured gap. As a check of the size, r²SCAN's lowest structures were relaxed again in the large cell. There is no spin–orbit coupling, dispersion term or vibrational energy. Each run's spin is collinear and fixed. Open shells with no net spin were tried only on dangling bonds in a covalent crystal, or where some moments had turned over by themselves. Holes on separate anions were mostly tried only with parallel spins, so their net spin is undecided.", "known_error": "Against 60 measured levels of pairs, most of them in Si and none a deep one in an oxide, this method's HSE06 missed by 0.09 eV on average and by at most 0.42, so close levels or spins may be in the wrong order, and 14 of the 60 came out metastable or at or beyond a band's edge. Against 18 measured binding energies HSE06 missed by 0.21 eV on average and by at most 0.74, nearly always binding too strongly. Other functionals' values weren't checked against measurements. Levels in wide-gap oxides and nitrides are probably less sure, since they move with the share of exact exchange. The large cell moved about 95% of r²SCAN's levels and bindings by 0.09 eV or less, though it tends to move a layered host's further. Searching 61 defects again, with three times the random moves, found a lower state in HSE06 for 5 of them, by 0.2 to 0.5 eV, and at 7 of 183 stable charges.", "definitions": "The two parts are nearest neighbours of their kinds of site, and an interstitial lies beside its partner or on an atom beside it. A binding energy is the separate parts' energy less the pair's, so it's positive where they attract. At a fixed charge the parts share it in the cheapest way that their counted states allow, which may leave a hole (h⁺) or an electron (e⁻) to the crystal. At a given Fermi level each has its own stable charge, and electrons come and go at that level. A neutral defect is the lowest of its neutral state and its charged ones with their carriers given to the crystal, at the band's edge or self-trapped. Each charge has the lowest sites, shape and spin that were found for it, so a level may join states on unlike sites. Levels are thermodynamic. Stable charges, structures and unlabelled values are HSE06's. A level at or just beyond an edge is of a localised state, and may lie inside the real gap, above all where HSE06's is too narrow. Another functional's values are for the same charges, from its own valence band, and may lie outside its own gap. They're left out where no such state was obtained in it, or its lowest isn't counted. A state isn't counted if a carrier has over 30% of its weight spread on the far half of the atoms, so shallow, hydrogen-like levels are missing, and such a donor or acceptor shows as charged across the gap. Nor is one in which the host breaks down at an extreme charge, by joining its anions with more holes than the parts bring or by further atoms leaving their sites, though most that have a milder charge's shape do count, as do most pairs with v_O at +2. Such states weren't searched in full. A state's energy is its cell's less the perfect cell's, with its electrons exchanged at the valence band's top and no reservoir for its atoms. Its nearest atoms are in Å from its middle. An atom's moment is the spin in its share of the cell, which can be a neighbour's dangling bond's. A small v is a vacancy.", "notes_with_values_in_HSE06_unless_they_name_another_method": [], "band_gap_eV": {"HSE06": 3.2, "r2SCAN": 2.35}, "binding_energies": {"at_fixed_charge": [{"reaction": "Al_Ga(0) + In_Ga(0) → Al_Ga–In_Ga(0)", "binding_eV": {"HSE06": 0.03, "r2SCAN": 0.03, "r2SCAN_in_the_large_cell": 0.03}}], "by_fermi_level_in_HSE06": [{"fermi_level": "the valence band's top", "reaction": "Al_Ga(0) + In_Ga(0) → Al_Ga–In_Ga(0)", "binding_eV": {"HSE06": 0.03}}, {"fermi_level": "mid-gap", "reaction": "Al_Ga(0) + In_Ga(0) → Al_Ga–In_Ga(0)", "binding_eV": {"HSE06": 0.03}}, {"fermi_level": "the conduction band's bottom", "reaction": "Al_Ga(0) + In_Ga(0) → Al_Ga–In_Ga(0)", "binding_eV": {"HSE06": 0.03}}], "between_neutral_defects_in_HSE06": {"binding_eV": {"HSE06": 0.03}, "with_their_carriers_in_the_crystal": []}, "further_apart_in_r2SCAN": {"charge": 0, "about": "Some pairings beyond nearest neighbours, on the nearest pair's kinds of site, each relaxed once at its spin, with no search. A negative energy means that it's bound more strongly.", "pairings": [{"sites_apart_Å": 4.5, "energy_above_the_nearest_pair_eV": {"r2SCAN": 0.03}}]}}, "stable_charges_in_HSE06": [0], "charge_transition_levels": [], "parts_alone": {"Al_Ga": {"stable_charges_in_HSE06": [0], "charge_transition_levels": []}, "In_Ga": {"stable_charges_in_HSE06": [0], "charge_transition_levels": []}}, "states": [{"method": "HSE06", "charge": 0, "stable_for_fermi_levels_eV": [0.0, 3.2], "net_spin_μB": 0, "structure": "One Al lies on a 4-fold site of Ga, with 4 N at 1.87 to 1.91 Å. One In lies on a 4-fold site of Ga, with 4 N at 2.10 to 2.11 Å. Those two atoms are 3.21 Å apart.", "energy_eV": {"HSE06": 1427.101}, "of_which_Kumagai_Oba_correction_eV": 0, "nearest_atoms": ["Al -0.81 -1.39 0.00", "In 0.81 1.39 0.00", "N -0.91 0.36 -0.66", "N -2.35 -2.28 -0.61", "N 0.77 -2.25 -0.61", "N -0.78 -1.36 1.91", "N 2.53 0.41 -0.68", "N 0.81 3.38 -0.68", "N 0.81 1.40 2.11"]}], "search": {"charges_tried": [-2, -1, 0, 1, 2], "r2SCAN_relaxations_in_the_small_cell": 152, "r2SCAN_relaxations_in_the_main_cell": 5, "HSE06_relaxations": 3}, "host_crystal": {"lattice": "relaxed in r²SCAN", "primitive_cell_Å": ["3.1830 0.0000 0.0000", "-1.5915 2.7566 0.0000", "0.0000 0.0000 5.1833"], "atoms_Å": ["Ga 0.0000 1.8377 0.0001", "Ga 1.5915 0.9189 2.5917", "N 0.0000 1.8377 1.9530", "N 1.5915 0.9189 4.5447"], "static_permittivity_in_r2SCAN_xx_yy_zz": [9.6, 9.6, 10.6], "supercells": {"small": {"atoms": 72, "nearest_image_Å": 9.9}, "main": {"atoms": 156, "nearest_image_Å": 12.6, "matrix": [[3, -1, 1], [-2, -3, 2], [1, -2, -2]], "k_point": [0.23, 0.27, 0.25]}, "large": {"atoms": 312, "nearest_image_Å": 16.4}}}, "run_times": ["search of many r²SCAN relaxations, four at a time, in the small cell, 7 runs (72 atoms): 380 to 764 s each on 16 vCPUs (AMD EPYC).", "r²SCAN relaxation, in the main cell, 10 runs: 49 to 149 s each on 8 vCPUs (AMD EPYC).", "HSE06 band edges, in the primitive cell (4 atoms): 11 s on 32 vCPUs (AMD EPYC).", "r²SCAN band edges, in the primitive cell, 2 runs (4 atoms): 6 to 9 s each on 32 vCPUs (AMD EPYC).", "HSE06 relaxation, in the main cell, 4 runs: 6 to 18 s each on one H100.", "r²SCAN relaxation, in the large cell: 58 s on 32 vCPUs (AMD EPYC).", "r²SCAN relaxation, in the large cell: 5 s on one H100."]}